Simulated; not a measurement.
{"formula": "AgMgIn2Te4", "space_group": "Fmm2", "property": "orbital make-up of the electronic states", "method": {"name": "r²SCAN+rVV10, with Löwdin's projections of the states", "program": "our DFT code", "known_error": "In our tests on 61 crystals, our DFT code and VASP agreed within 0.05 eV on a centre and 1 point on a share nine times in ten, but another choice of orbitals often changes a share by 10 to 60% of itself, and typically moves a centre by 0.1 eV, or by 0.3 for an early metal's d and 0.7 for a metal's p."}, "notes": ["Our DFT code projects the states on free atoms' orbitals, made orthogonal by Löwdin's method, and our own script averages over energy, so counts and shares are approximate.", "A shell's centre is the mean energy of the middle 80% of its filled states, over all its element's atoms, and its marks are the means around their 10% and 90% points. Its count includes its share of the bonds, so a formally empty shell has one too.", "Energies are from the Fermi level, and states are counted down to −12 eV, or −17 for In 5s, In 5p, Te 5s and Te 5p. A shell may have gaps between its marks, so its centre is a mean and needn't be a level. Weight in a distant band can pull a mark far out, and the centre too.", "Densities of states are of both spins, and are converged to about 5%, except beside narrow peaks and in dips. Those at the Fermi level are averaged over about 0.1 eV, so beside a steep edge they take in its tail.", "The rest of the states lies in shells that aren't named, such as most elements' outer s, or in no orbital, as between the atoms. Most metals' empty p shells aren't projected on, so their neighbours' counts and shares take in part of that weight.", "These states are calculated without spin–orbit coupling, which would split In 5p and Te 5p."], "values": {"filled_shells": {"Ag 4d": {"electrons_per_atom": 9.9, "centre_eV": -4.65, "lower_mark_eV": -5.2, "upper_mark_eV": -2.9}, "In 5s": {"electrons_per_atom": 1.3, "centre_eV": -6.14, "lower_mark_eV": -10.8, "upper_mark_eV": -1.3}, "In 5p": {"electrons_per_atom": 1.7, "centre_eV": null, "lower_mark_eV": null, "upper_mark_eV": -1.9}, "Te 5s": {"electrons_per_atom": 1.7, "centre_eV": -11.96, "lower_mark_eV": -12.5, "upper_mark_eV": -9.3}, "Te 5p": {"electrons_per_atom": 4.6, "centre_eV": -3.41, "lower_mark_eV": -5.7, "upper_mark_eV": -1.8}}, "states_at_the_fermi_level_per_eV_per_atom": 0.18, "mean_states_per_eV_per_atom_in_ranges_from_the_fermi_level": {"−1.5 to 0 eV": 0.11, "−0.3 to 0 eV": 0.19, "0 to 0.3 eV": 0.19, "0 to 1.5 eV": 0.26}, "shares_at_the_fermi_level_percent": {"Te 5p": 39, "In 5s": 31, "In 5p": 19, "Te 5s": 6, "Ag 4d": 1, "the rest": 4}, "states_at_the_fermi_level_per_eV_per_atom_of_its_element": {"Ag 4d": 0.017, "In 5s": 0.22, "In 5p": 0.14, "Te 5s": 0.021, "Te 5p": 0.14}}, "structure": {"cell": {"a": 9.008, "b": 10.19, "c": 11.876}, "sites": [["Ag", "4a", 0, 0, 0], ["Mg", "4a", 0, 0, 0.4959], ["In", "8b", 0.25, 0.25, 0.252], ["Te", "8c", 0, 0.2492, 0.6011], ["Te", "8d", 0.2506, 0, 0.3598]], "relaxed_in": "r²SCAN+rVV10", "starting_structure": "a calculated one from the Alexandria database"}, "ground_state": {"method": "r²SCAN+rVV10", "program": "our DFT code", "energy_above_hull_meV_per_atom": 90, "magnetic_order": "none"}, "notes_on_the_results": {"notes": ["Part of In 5p lies far down, among the s bands, which pull its lower mark down to −12.0 eV, and can pull its centre too, which comes out at −5.23 eV, so neither is given as a value.", "Within 1.5 eV of the Fermi level the density of states, per eV and atom and averaged over about 0.1 eV, is highest (0.40) at +1.20 eV. Within 1.5 eV of the Fermi level it is lowest (0.010) at −1.15 eV."]}, "run_times": {"this_property": ["Our DFT code, r²SCAN+rVV10 single point with density of states (8 atoms, 6×6×6 k-mesh, 11×11×11 k-mesh for the density of states): 52 s on 16 vCPUs (AMD EPYC)."]}}